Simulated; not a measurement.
{"formula": "Ca8Pt3Au2", "space_group": "Cmmm", "property": "Mössbauer parameters", "of": {"nucleus": "197Au"}, "method": {"name": "r²SCAN", "program": "dft", "known_error": "Those of linear gold(I) were 11 to 38% too small, and those of square-planar gold(III) up to 1.9 mm/s off, most of all where the measured one is near zero."}, "notes": ["Spin–orbit coupling is left out, which can move the gradients at and beside Pt and Au. In our tests it moved some heavy elements' by next to nothing, and Bi's in Bi₂Se₃ by over half.", "The line was fitted to shifts from −1.47 to +2.45 mm/s, so one outside that range may be further off."], "structure": {"cell": {"a": 9.956, "b": 14.165, "c": 4.98}, "sites": [["Ca", "4i", 0, 0.1198, 0], ["Ca", "4i", 0, 0.3813, 0], ["Ca", "8q", 0.2478, 0.3808, 0.5], ["Pt", "2c", 0.5, 0, 0.5], ["Pt", "4g", 0.2473, 0, 0], ["Au", "4j", 0, 0.2495, 0.5]], "relaxed_in": "r²SCAN", "starting_structure": "a calculated one from the Alexandria database"}, "values": {"sites": {"Au": {"isomer_shift_mm_per_s": null, "quadrupole_splitting_mm_per_s": -0.72, "Vzz_1e21_V_per_m2": -6.8, "asymmetry": 0.03, "Vzz_axis": "along b"}}}, "ground_state": {"method": "r²SCAN", "program": "dft", "energy_above_hull_meV_per_atom": 61, "magnetic_order": "none"}, "notes_on_the_results": {"notes": ["The parameters are for atoms at rest. Velocities are for the γ ray of 77.3 keV. The splitting has the sign of eQVzz, for the ground level's tabulated quadrupole moment Q of +547 mb (Stone, IAEA, INDC(NDS)-0833, 2021).", "At Au the isomer shift comes out as +7.50 mm/s.", "At Au, a coarser mesh of k-points changes the quadrupole splitting by 0.05 mm/s.", "By Löwdin's projections in the DFT code, Au's d orbitals hold 9.70 electrons, and dxy + dx²−y² − (dxz + dyz)/2 − dz² is +0.01, with z along the axis of Vzz. These counts move charge from anions to cations, so they compare only between sites with like neighbours, and to about 0.03 electron. A positive imbalance makes Vzz more positive, but uneven p orbitals, which aren't counted, often outweigh it.", "The isomer shift is against a source in Pt, from the density at the nucleus by a straight line that is fitted to the measured shifts of 12 sites. It misses those by nearly a fifth of their range, so the shift isn't given as a value."]}, "run_times": {"this_property": ["r²SCAN single point with electric field gradients (13 atoms, 600 k-points): 2.4 min on 4 vCPUs (Intel Xeon).", "r²SCAN single point with electric field gradients on a coarser k-mesh as a check (13 atoms, 250 k-points): 55 s on 4 vCPUs (Intel Xeon).", "r²SCAN single point (13 atoms, 250 k-points): 16 s on 16 vCPUs (AMD EPYC).", "Together these used 17 vCPU-minutes."]}}